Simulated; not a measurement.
{"title": "The residual resistivity of amorphous Zr3Al", "composition, at.%": {"Zr": 75.0, "Al": 25.0}, "the perfect crystal": "Zr3Al (L12), Pm-3m (221)", "series": ["The residual resistivity of amorphous Zr–Al", "The residual resistivity of Zr3Al (L12) as it loses its order", "The residual resistivity of amorphous aluminides"], "method": "The Kubo–Greenwood formula, summed by our own script on the levels and velocities of plane-wave PAW DFT in VASP 6.6.1, in r²SCAN, PBEsol and LDA, all on structures that PBEsol relaxed at 400 eV on 2×2×2 k-points. Each method has one self-consistent run on each cell, on 8 other inequivalent k-points, at 400 eV, with a Gaussian smearing of 0.1 eV and the PBE PAW datasets Al and Zr_sv. The runs have no spin, and no moments were tried. A periodic cell conducts perfectly by itself, so each one's conductivity, as a mean over directions, was summed with an added scattering rate η of 0.1 to 0.5 eV (a Lorentzian's half width), and fitted to 1/(ρ + aη) + cη. The result is the cells' mean ρ, and the extrapolation is our own. The atoms are at rest, so it leaves out phonons, as well as grain boundaries, surfaces, spin–orbit coupling and localisation beyond the cell.", "structures found by": "Three glasses of 140 atoms in a cube were quenched on the learned potential PET-MAD-XS, which has no spin, with every mass set to 40 u. Each random packing was held at 3200 K for 4 ps, cooled to 960 K at a fixed volume, in 20 ps, and then further at zero pressure. The learned potential PET-MAD relaxed its atoms, and PBEsol then relaxed those and its volume. That is a far faster quench than any real one, and a deposited film may be less dense, differently ordered, partly crystalline or of several phases.", "our tests": "We haven't tested the size of the glass's cell, or the speed of its quench.", "lab check": "This method missed its lab check on glasses. r²SCAN (or PBEsol, for one with moments) was off by a factor of 1.5 on average, where our limit for passing is 1.35, against the measured resistivities of 14 amorphous alloys of transition metals with Si, Al or N. It was too low for 12 of them, and sevenfold too low for the richest in Si. It also put two of Ti with Si in the wrong order, among three pairs that differ only in composition. All were of two elements, only one had N, and none had Cu, Ru, Rh, Ir, B, C, O or two transition metals.", "results": {"r²SCAN": {"the residual resistivity, in µΩ·cm": 161, "the same from each cell alone, µΩ·cm": [157, 161, 164], "the same from η of 0.2 to 0.6 eV, µΩ·cm": 159, "states at the Fermi level, per eV and atom": 0.93, "the perfect crystal's states there": 0.66, "energy over the perfect crystal, eV per atom": 0.174}, "PBEsol": {"the residual resistivity, in µΩ·cm": 146, "the same from each cell alone, µΩ·cm": [143, 146, 149], "the same from η of 0.2 to 0.6 eV, µΩ·cm": 145, "states at the Fermi level, per eV and atom": 1.0, "the perfect crystal's states there": 0.67, "energy over the perfect crystal, eV per atom": 0.187}, "LDA": {"the residual resistivity, in µΩ·cm": 143, "the same from each cell alone, µΩ·cm": [140, 143, 146], "the same from η of 0.2 to 0.6 eV, µΩ·cm": 142, "states at the Fermi level, per eV and atom": 1.0, "the perfect crystal's states there": 0.66, "energy over the perfect crystal, eV per atom": 0.193}}, "the methods' range, as % of their mean": 12, "each element's rough share of the states at the Fermi level within the atoms' spheres, in r²SCAN, %": {"Zr": 97, "Al": 3}, "the relaxed cells, in PBEsol": {"density, g/cm³": 5.97, "the perfect crystal's density, g/cm³": 6.15, "swelling over the perfect crystal with as many atoms, % by volume (unsure by 0.5 points or more)": 3.0, "shortest and typical distance from an atom of the first element to the nearest of the second, Å": {"Al–Al": [2.52, 2.72], "Al–Zr": [2.68, 2.81], "Zr–Zr": [2.57, 2.91]}}, "the first cell": {"vectors, Å": [[14.303, 0.0, 0.0], [0.0, 14.303, 0.0], [0.0, 0.0, 14.303]], "atoms, Å": [["Al", 0.37, 10.02, 4.0], ["Al", 1.62, 0.85, 9.86], ["Al", 7.25, 9.02, 8.2], ["Al", 14.2, 10.87, 12.89], ["Al", 10.7, 13.38, 3.91], ["Al", 10.63, 6.02, 2.59], ["Al", 5.54, 0.24, 0.32], ["Al", 8.12, 6.31, 3.72], ["Al", 9.35, 6.32, 12.54], ["Al", 7.64, 2.11, 0.33], ["Al", 13.32, 3.89, 5.33], ["Al", 12.85, 8.64, 12.09], ["Al", 6.34, 4.98, 1.96], ["Al", 12.61, 14.08, 12.85], ["Al", 2.84, 12.45, 6.39], ["Al", 6.58, 4.95, 10.36], ["Al", 5.67, 2.22, 7.29], ["Al", 12.46, 9.45, 5.46], ["Al", 12.31, 9.94, 0.14], ["Al", 0.06, 5.92, 1.18], ["Al", 13.02, 4.07, 14.05], ["Al", 3.49, 9.72, 10.11], ["Al", 7.47, 8.64, 2.53], ["Al", 2.39, 3.86, 7.35], ["Al", 10.9, 1.6, 2.54], ["Al", 10.06, 9.1, 1.27], ["Al", 7.88, 14.1, 13.3], ["Al", 6.91, 12.04, 0.51], ["Al", 7.47, 9.17, 11.06], ["Al", 1.04, 14.21, 5.39], ["Al", 13.23, 8.18, 7.73], ["Al", 10.23, 14.06, 11.7], ["Al", 4.42, 3.41, 0.17], ["Al", 8.67, 2.16, 12.14], ["Al", 3.03, 9.29, 0.3], ["Zr", 7.65, 13.82, 10.22], ["Zr", 1.14, 2.36, 3.8], ["Zr", 2.7, 7.82, 11.92], ["Zr", 2.56, 11.84, 3.54], ["Zr", 11.81, 10.79, 2.92], ["Zr", 10.33, 0.92, 14.28], ["Zr", 12.13, 13.18, 1.36], ["Zr", 2.68, 2.82, 12.23], ["Zr", 3.64, 4.5, 2.69], ["Zr", 7.9, 6.58, 6.59], ["Zr", 5.09, 10.12, 2.28], ["Zr", 0.64, 10.75, 1.35], ["Zr", 11.35, 8.16, 9.92], ["Zr", 2.59, 11.21, 12.38], ["Zr", 5.5, 13.54, 7.33], ["Zr", 13.27, 12.3, 5.12], ["Zr", 11.81, 6.89, 0.11], ["Zr", 3.61, 12.34, 0.67], ["Zr", 9.55, 10.31, 9.5], ["Zr", 8.56, 11.24, 2.84], ["Zr", 4.2, 5.11, 11.92], ["Zr", 4.61, 0.28, 9.98], ["Zr", 12.79, 0.71, 9.85], ["Zr", 6.53, 7.01, 12.42], ["Zr", 14.3, 5.42, 7.52], ["Zr", 0.49, 8.19, 13.97], ["Zr", 2.81, 6.1, 0.31], ["Zr", 2.79, 5.96, 9.33], ["Zr", 8.41, 11.66, 11.94], ["Zr", 5.9, 11.32, 9.88], ["Zr", 4.64, 10.44, 7.59], ["Zr", 0.09, 2.06, 7.27], ["Zr", 0.47, 10.0, 10.12], ["Zr", 12.57, 3.78, 9.64], ["Zr", 9.53, 1.68, 4.97], ["Zr", 12.55, 4.0, 2.62], ["Zr", 8.39, 0.05, 2.15], ["Zr", 8.02, 13.1, 5.04], ["Zr", 3.67, 0.16, 4.33], ["Zr", 9.93, 11.89, 0.01], ["Zr", 0.15, 1.92, 12.34], ["Zr", 14.27, 6.94, 10.15], ["Zr", 12.83, 1.15, 4.53], ["Zr", 10.0, 1.65, 9.48], ["Zr", 13.04, 8.0, 2.61], ["Zr", 6.53, 4.27, 4.9], ["Zr", 7.39, 9.47, 5.29], ["Zr", 5.13, 7.77, 6.74], ["Zr", 11.38, 14.11, 6.72], ["Zr", 2.97, 0.97, 7.29], ["Zr", 0.47, 7.56, 5.38], ["Zr", 7.81, 11.73, 7.59], ["Zr", 5.68, 1.85, 12.29], ["Zr", 0.84, 5.4, 12.57], ["Zr", 8.26, 0.64, 7.42], ["Zr", 7.05, 2.29, 9.74], ["Zr", 4.07, 3.06, 9.6], ["Zr", 5.32, 7.59, 9.82], ["Zr", 0.48, 13.63, 2.68], ["Zr", 5.27, 5.02, 7.68], ["Zr", 5.47, 12.76, 12.32], ["Zr", 12.33, 10.95, 8.26], ["Zr", 8.7, 3.47, 2.59], ["Zr", 0.24, 12.87, 10.98], ["Zr", 5.11, 9.68, 12.7], ["Zr", 5.72, 13.19, 2.77], ["Zr", 7.62, 9.43, 14.12], ["Zr", 11.54, 2.51, 12.1], ["Zr", 2.96, 14.3, 12.59], ["Zr", 6.53, 1.11, 4.88], ["Zr", 10.08, 4.6, 5.09], ["Zr", 2.12, 7.95, 2.69], ["Zr", 10.25, 11.27, 5.88], ["Zr", 13.34, 1.5, 1.01], ["Zr", 10.15, 4.09, 14.29], ["Zr", 10.42, 13.02, 9.1], ["Zr", 3.87, 2.97, 5.15], ["Zr", 5.4, 7.46, 0.75], ["Zr", 7.09, 4.47, 13.36], ["Zr", 0.73, 10.54, 6.97], ["Zr", 0.84, 13.38, 14.1], ["Zr", 0.05, 13.3, 7.92], ["Zr", 5.25, 11.52, 4.99], ["Zr", 10.0, 8.51, 4.06], ["Zr", 2.76, 12.37, 9.33], ["Zr", 5.22, 7.15, 3.72], ["Zr", 11.01, 5.74, 8.03], ["Zr", 5.7, 2.22, 2.47], ["Zr", 12.03, 5.75, 11.79], ["Zr", 1.35, 3.4, 0.83], ["Zr", 8.29, 3.86, 7.65], ["Zr", 10.04, 9.07, 12.58], ["Zr", 0.96, 5.22, 3.75], ["Zr", 9.57, 4.36, 10.54], ["Zr", 1.02, 3.7, 9.86], ["Zr", 12.12, 6.51, 5.19], ["Zr", 11.71, 11.4, 11.48], ["Zr", 3.05, 6.08, 5.62], ["Zr", 10.1, 8.56, 7.14], ["Zr", 8.48, 6.61, 0.85], ["Zr", 8.55, 6.92, 9.64], ["Zr", 3.09, 9.34, 5.19], ["Zr", 2.97, 0.97, 1.44], ["Zr", 11.44, 2.83, 7.09], ["Zr", 2.12, 8.28, 7.93]]}, "run_times": ["melting and quenching, on the learned potential PET-MAD-XS, 3 runs (140 atoms): 620 to 768 s each on 4 vCPUs (Intel Xeon).", "relaxations with the learned potential PET-MAD, and not DFT, 4 runs (140 to 208 atoms): 25 to 86 s each on 4 vCPUs (AMD EPYC, Intel Xeon).", "PBEsol relaxation, in VASP, 10 runs (140 to 208 atoms): 775 to 6,945 s each on 32 vCPUs (AMD EPYC, Intel Xeon).", "r²SCAN single point with optical matrix elements, in VASP, 6 runs (140 to 208 atoms): 1,789 to 8,166 s each on 32 vCPUs (AMD EPYC, Intel Xeon).", "PBEsol single point with optical matrix elements, in VASP, 6 runs (140 to 208 atoms): 1,192 to 4,334 s each on 32 vCPUs (AMD EPYC, Intel Xeon).", "LDA single point with optical matrix elements, in VASP, 6 runs (140 to 208 atoms): 1,765 to 6,263 s each on 32 vCPUs (AMD EPYC)."]}